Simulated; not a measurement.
{"formula": "Y2Ir2Al", "space_group": "C2/c", "property": "orbital make-up of the electronic states", "method": {"name": "r²SCAN, with Löwdin's projections of the states", "program": "our DFT code", "known_error": "In our tests on 61 crystals, our DFT code and VASP agreed within 0.05 eV on a centre and 1 point on a share nine times in ten, but another choice of orbitals often changes a share by 10 to 60% of itself, and typically moves a centre by 0.1 eV, or by 0.3 for an early metal's d and 0.7 for a metal's p."}, "notes": ["Our DFT code projects the states on free atoms' orbitals, made orthogonal by Löwdin's method, and our own script averages over energy, so counts and shares are approximate.", "A shell's centre is the mean energy of the middle 80% of its filled states, over all its element's atoms, and its marks are the means around their 10% and 90% points. Its count includes its share of the bonds, so a formally empty shell has one too.", "Energies are from the Fermi level, and states are counted down to −12 eV, or −17 for Y 4d and Al 3p. A shell may have gaps between its marks, so its centre is a mean and needn't be a level. Weight in a distant band can pull a mark far out, and the centre too.", "Densities of states are of both spins, and are converged to about 5%, except beside narrow peaks and in dips. Those at the Fermi level are averaged over about 0.1 eV, so beside a steep edge they take in its tail.", "The rest of the states lies in shells that aren't named, such as most elements' outer s, or in no orbital, as between the atoms. Most metals' empty p shells aren't projected on, so their neighbours' counts and shares take in part of that weight.", "The d shell of Y is wide enough to take in part of the neighbours' states, so its weight in the filled states and at the Fermi level can be too high.", "These states are calculated without spin–orbit coupling, which would split Ir 5d."], "structure": {"cell": {"a": 10.043, "b": 5.472, "c": 7.62, "beta": 103.46}, "sites": [["Y", "8f", 0.1463, 0.1464, 0.1478], ["Ir", "8f", 0.1337, 0.3576, 0.5072], ["Al", "4e", 0, 0.6186, 0.25]], "relaxed_in": "r²SCAN", "starting_structure": "a calculated one from the Alexandria database"}, "values": {"filled_shells": {"Y 4d": {"electrons_per_atom": 2.0, "centre_eV": -2.76, "lower_mark_eV": -5.2, "upper_mark_eV": -0.5}, "Ir 5d": {"electrons_per_atom": 8.1, "centre_eV": -2.85, "lower_mark_eV": -4.3, "upper_mark_eV": -1.3}, "Al 3p": {"electrons_per_atom": 2.2, "centre_eV": -3.19, "lower_mark_eV": -5.5, "upper_mark_eV": -0.6}}, "states_at_the_fermi_level_per_eV_per_atom": 0.6, "mean_states_per_eV_per_atom_in_ranges_from_the_fermi_level": {"−1.5 to 0 eV": 0.57, "−0.3 to 0 eV": 0.48, "0 to 0.3 eV": 0.68, "0 to 1.5 eV": 0.71}, "shares_at_the_fermi_level_percent": {"Y 4d": 39, "Ir 5d": 29, "Al 3p": 17, "the rest": 15}, "states_at_the_fermi_level_per_eV_per_atom_of_its_element": {"Y 4d": 0.58, "Ir 5d": 0.44, "Al 3p": 0.52}}, "ground_state": {"method": "r²SCAN", "program": "our DFT code", "energy_above_hull_meV_per_atom": 8, "magnetic_order": "none"}, "notes_on_the_results": {"notes": ["Within 1.5 eV of the Fermi level the density of states, per eV and atom and averaged over about 0.1 eV, is highest (0.91) at +0.90 eV. Within 1.5 eV of the Fermi level it is lowest (0.39) at −0.30 eV.", "The remaining notes are on the crystal's structure and ground state.", "The crystal lies 8 meV per atom above another structure of this formula, one from OQMD in space group Immm."]}, "run_times": {"this_property": ["Our DFT code, r²SCAN single point with density of states (10 atoms, 320 k-points, 1,764-point k-mesh for the density of states): 37 s on 16 vCPUs (AMD EPYC)."]}}